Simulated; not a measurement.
{"formula": "YZr4S8", "space_group": "R-3m", "property": "optical response and colour of a metal", "method": {"name": "r²SCAN", "program": "dft", "known_error": "In our tests on 21 metals, its reflectance near 633 nm missed the measured one by 4 percentage points in the median, but by 19 to 28 in copper, TiN and AuAl₂, and in an earlier test by 38 in VN."}, "notes": ["The spectrum is that of independent particles, without local fields or spin–orbit coupling. The free electrons' damping isn't calculated, but taken as 0.1 eV. The transitions between bands are smeared by 0.1 eV, and their lifetimes, which would smooth peaks and dips, are left out.", "A reflectance is a flat surface's at normal incidence, and the colour is that of its mirror reflection in daylight. They and ε are means over polarisations. The film is free-standing and has that mean ε, and the sunlight is AM1.5G. The sphere is far smaller than the wavelength, and a value for a range is a mean over photon energy. The dip is the lowest clear local minimum from 390 to 750 nm, and its place is only rough.", "The lowest plasmon is taken as the first energy at which ε₁ rises through zero with an ε₂ under 2, or under 5 if that zero is sharp. The strongest peak of energy loss can lie far higher."], "structure": {"cell": {"a": 7.285, "c": 19.234}, "sites": [["Y", "3a", 0, 0, 0], ["Zr", "3b", 0, 0, 0.5], ["Zr", "9d", 0.5, 0, 0.5], ["S", "6c", 0, 0, 0.2426], ["S", "18h", 0.1647, 0.8353, 0.5798]], "relaxed_in": "r²SCAN", "starting_structure": "a guess, made by putting other elements into a known structure and scaling its cell"}, "values": {"unscreened_plasma_energy_of_free_electrons_eV": 3.37, "least_unscreened_plasma_energy_over_polarisations_eV": 1.9, "polarisation_of_plasmon_and_onset": "across c", "lowest_plasmon_eV": 1.55, "interband_onset_eV": null, "width_of_clear_window_above_plasmon_eV": 0.72, "reflectance_percent": {"450 nm": 39, "550 nm": 26, "633 nm": 16, "650 nm": 15}, "permittivity_at_633_nm": {"ε1": 5.7, "ε2": 0.58}, "dip_in_reflectance": {"wavelength_nm": 750, "reflectance_percent": 9}, "interband_ε2": {"0.5 eV": 9.6, "0.75 eV": 7.1, "1 eV": 1.6, "1.25 eV": 0.61, "1.5 eV": 0.45, "2 eV": 0.44, "3 eV": 6.5, "5 eV": 5.6}, "colour_CIELAB": {"L*": 57, "a*": -6, "b*": -17, "C*": 18}, "sunlight_absorbed_by_an_opaque_piece_percent": 63, "daylight_through_a_10_nm_film_percent": 71, "width_of_hyperbolic_range_eV": 0.58, "absorption_of_a_small_sphere_in_water_um2_per_um3": {"400 to 700 nm": 9.9, "700 to 1350 nm": 17}, "mean_interband_ε2_from_800_to_2500_nm": 3.3}, "ground_state": {"method": "r²SCAN", "program": "dft", "energy_above_hull_meV_per_atom": 7, "magnetic_order": "none"}, "notes_on_the_results": {"notes": ["The free electrons' plasma energy is 3.37 eV (3.9 across c and 1.9 along c). The plasmon is given for light polarised across c, where the crystal conducts best. With the transitions between bands, the lowest plasmon lies at 1.55 eV, where that polarisation's ε₁ rises through zero and ε₂, with the free electrons' part, is 0.93. By axis, the lowest plasmons are: 1.55 eV across c and none under 8 eV (a zero at 0.79 eV is too damped) along c.", "Up to 8 eV, the mean ε₂ of the transitions between bands has local peaks of 11 at 2.7 eV and 11 at 6.3 eV. For light polarised across c, the ε₂ of the transitions between bands is already over 1 at 0.3 eV, the lowest energy that is looked at, so no onset is given. But it falls under 1 higher up. Counting only energies below 5 eV, it stays there longest from 1.15 eV, and that stretch ends at 2.27 eV. It stays under 1 from the plasmon up to 2.27 eV, which is a clear window of 0.72 eV.", "At 633 nm, by axis, ε is 4.2 + 0.68i across c and 8.6 + 0.39i along c. Depending on the polarisation, it reflects 12% across c and 24% along c, a contrast of 12 points.", "Between 0.5 and 5 eV, a small sphere of it in water absorbs with its most prominent peak at 1.34 eV, where its cross-section for each volume is 84 μm² per μm³ and ε is −3.4 + 1.1i for the polarisation that absorbs most. The sphere's plasmon needs ε₁ near −3.5 and a small ε₂.", "From 0.90 eV to 1.48 eV the crystal is hyperbolic: ε₁ is negative for one polarisation and positive for another, and in both larger in size than ε₂. The loss matters least at 1.12 eV, where ε is −9.1 + 2.2i across c and 4.1 + 0.62i along c. Its lower end is set by the positive ε₁, and just beyond it ε is 1.4 + 1.5i along c. Its upper end is set by the negative ε₁, and just beyond it ε is −0.83 + 0.95i across c."]}, "run_times": {"this_property": ["r²SCAN single point with independent-particle optics (13 atoms, 6×6×6 k-mesh, 163 bands, k·p interpolation between the k-points): 2.2 min on 4 vCPUs (Intel Xeon)."]}}